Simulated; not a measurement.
{"formula": "Pb7SnTe8", "space_group": "Fm-3m", "property": "barrier to an ion's migration", "of": {"ion": "Sn", "charge": 2, "mechanism": "interstitial", "path": "the easiest"}, "method": {"name": "r²SCAN+rVV10 in a supercell, on paths from nudged elastic bands in the learned potential PET-OMat", "program": "The DFT code, with UPET 0.3.1 and ASE 3.30 for the paths", "known_error": "For insulators' own interstitials we have compared only four barriers with measurements, and plain r²SCAN was 0.2 to 0.4 eV too low for F in three fluorites, and 0.06 for Ag in AgBr."}, "notes": ["Within one search, any second potential only recalculates the energies, with no atom moved, and its figures aren't given here.", "The values leave out spin–orbit coupling.", "The remaining notes are on the crystal's structure and ground state.", "Without spin–orbit coupling, the gap in r²SCAN+rVV10 of a compound of Pb, Bi or Po can be far wider than the real one, as it is in PbTe and Bi₂Te₃.", "With spin–orbit coupling a gap in r²SCAN+rVV10 is usually too narrow, so it needn't be nearer the real one than the gap without."], "caution": "Some of these results are doubtful; see the notes after them.", "values": {"barrier_eV": null}, "structure": {"cell": {"a": 12.943}, "sites": [["Pb", "4a", 0, 0, 0], ["Pb", "24d", 0, 0.25, 0.25], ["Sn", "4b", 0.5, 0.5, 0.5], ["Te", "8c", 0.25, 0.25, 0.25], ["Te", "24e", 0.2527, 0, 0]], "relaxed_in": "r²SCAN+rVV10", "starting_structure": "an ordered model of a disordered alloy, made by putting other elements into a structure from the Materials Project or the Crystallography Open Database and relaxing it with the learned potential PET-OMat"}, "ground_state": {"method": "r²SCAN+rVV10", "program": "dft", "energy_above_hull_meV_per_atom": 2, "magnetic_order": "none"}, "notes_on_the_results": {"notes": ["No barrier is given, since with the charge of Sn as a simple ion, the saddle's supercell has an empty level that is no higher than the top of the crystal's valence band, so the interstitial wouldn't keep that charge in r²SCAN+rVV10.", "The search ran in the learned potential PET-OMat, in a supercell of 64 atoms that repeats every 12.9 Å, with the crystal's lattice held. The interstitial is made by adding Sn²⁺, against a uniform background charge.", "As the potential relaxes it in this supercell, without DFT, the interstitial can rest in several forms. Form A is at (0.11, 0.11, 0.39), with 4 Te at 3.03 to 3.29 Å, 3 Pb at 3.26 Å and 1 Sn at 2.95 Å. Form B, which is 0.10 eV higher, is at (0.12, 0.38, 0.38), with 4 Te at 3.05 to 3.11 Å and 4 Pb at 3.11 to 3.21 Å. In r²SCAN+rVV10, form A is the lowest, and form B is 0.29 eV higher.", "Energies are counted from the interstitial's lowest form, and the potential's values, in the same supercell, are in brackets. Those, and the lengths of the hops, come from structures that the potential relaxed and DFT didn't. The interstitial's hops calculated in r²SCAN+rVV10 are one from form A to form A, in which 2 atoms move together, by 2.44 and 2.44 Å, with its saddle at 0.43 eV (0.33); one from form A to form B, of 3.52 Å, at 1.39 eV (0.87).", "The potential's own energies, on structures that it relaxed and DFT didn't, give 0.87 eV in this supercell. Taken as they stand, DFT's give a path in all three directions at 1.39 eV. That figure fails a check, so it may be far off, and doesn't count as a value."]}, "run_times": {"this_property": ["The learned potential PET-MAD, relaxations and nudged elastic bands for an interstitial's hops (65 atoms, at least 5 paths, minima and saddles relaxed again with 257 atoms): 4.3 min on 16 vCPUs (AMD EPYC).", "The learned potential PET-OMat, relaxations and nudged elastic bands for an interstitial's hops (65 atoms, at least 6 paths, minima and saddles relaxed again with 257 atoms): 3.9 min on 16 vCPUs (AMD EPYC).", "The learned potential PET-OMat, finite-difference Hessian to precondition DFT's steps, 4 runs (65 atoms): 44 to 51 s each on 4 vCPUs (AMD EPYC), summing to 3.2 min.", "r²SCAN+rVV10 single point, 11 runs (65 atoms, 4 k-points, charged cell): 14 to 27 s each on 16 vCPUs (AMD EPYC), summing to 3.8 min.", "Together these used 3.4 vCPU-hours."]}}